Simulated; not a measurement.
{"material": "Sr(111) on LiNbO₃(11−20) (lithium niobate structure)", "family": "metal films on ceramics with which they would react", "design": {"metal": "Sr(111)", "substrate": "LiNbO3(11-20)"}, "interface": "Sr(111) on LiNbO₃(11−20) (lithium niobate structure)", "metal_structure": "fcc", "model": "A clean film on a clean face, at 0 K. It is strained to a common cell with at least six of its atoms to a layer, and never to a smaller one or a multiple of that, even where the two lattices match, so it usually meets the face at many different sites. The work of adhesion is the work to part them, or twice the metal's surface energy if that is less. The contact angle follows from it by the Young–Dupré equation.", "method": "r²SCAN+rVV10 with PAW at 450 eV, in the DFT code. The learned potential PET-MAD searched for the face's reconstruction and the film's placing, and DFT relaxed the lowest that it found, with the ceramic's lower half held and the film's outer layers rigid. There is no dipole correction. Each material's crystal and surface energy, and an insulator's band edges, were calculated once beforehand, and aren't among this design's timed runs.", "check_against_measurements": {"summary": "This method failed its check. On 45 pairs that would react, changes in the work of adhesion were 1.3 J/m² from those of liquid drops, mostly read at second hand, where 0.45 was allowed and predicting none gives 0.94. Under half of the large changes had the right sign. The drops' works were divided by 0.78, for temperature. A real drop lies on the products of its reaction, while this film lies on the unreacted crystal. The angle was not scored, and the height and any barrier are unchecked.", "properties": {}}, "warnings": ["A barrier below about 1 eV may be no barrier at all, since r²SCAN's Fermi level stops near its own conduction edge, which lies up to 0.8 eV below HSE06's.", "There is no Hubbard U, and no spin unless the metal is a magnet, so electrons that pass to the oxide's cations are poorly described."], "work_of_adhesion_J_per_m2": 0.86, "work_to_part_J_per_m2": 1.58, "work_to_part_before_sides_relax_J_per_m2": 2.98, "work_to_part_by_PET_MAD_J_per_m2": 1.46, "given_back_as_sides_relax_J_per_m2": {"film": 0.11, "ceramic": 1.29}, "contact_angle_degrees": 0, "metal_surface_energy_J_per_m2": 0.43, "ceramic_surface_energy_mean_of_both_faces_J_per_m2": 1.41, "first_layer_above_highest_ceramic_atom_angstrom": 0.75, "first_layer_to_nearest_ceramic_atom": {"Sr–O": {"least_angstrom": 2.32, "mean_angstrom": 2.44, "film_atoms": 8, "film_atoms_near_the_least": 8, "near_means_within_angstrom": 0.35}, "Sr–Li": {"least_angstrom": 2.76, "mean_angstrom": 3.43, "film_atoms": 8, "film_atoms_near_the_least": 2, "near_means_within_angstrom": 0.35}, "Sr–Nb": {"least_angstrom": 3.36, "mean_angstrom": 3.59, "film_atoms": 8, "film_atoms_near_the_least": 6, "near_means_within_angstrom": 0.35}}, "in_the_top_angstrom_of_a_cell_of_the_bare_face": "3 O, 2 Li and 2 Nb", "area_angstrom2": 122.6, "film_principal_strains": [0.0327, -0.0682], "angle_as_laid_between_film_shortest_in_plane_bond_and_face_shortest_repeat_degrees": 0.0, "k_mesh": [3, 2, 1], "electron_barrier_with_HSE06_edges_eV": 0.4, "ceramic_HSE06_gap_on_its_mesh_eV": 5.07, "barrier_range_over_the_middle_atoms_eV": 1.11, "barrier_definition": "The bulk's HSE06 conduction edge, lined up on the electrostatic potential at the slab's middle atoms, less the slab's r²SCAN+rVV10 Fermi level. The range is the span of those atoms' line-ups. That span is between single sites of a thin, relaxed slab, and isn't the mean's error. In 173 test designs the innermost atoms alone moved the mean by at most about 0.25 eV.", "bulk_HSE06_and_r2SCAN_edges_seconds_on_16_CPUs": 8, "crystals": ["LiNbO₃ is indexed in R3c, with a = 5.114 Å, c = 13.845 Å, as DFT relaxed it. It started from the Crystallography Open Database's entry 2101175, which PET-MAD relaxed first."], "structure_relaxed_by_PET_MAD": {"cell_angstrom": [[-6.98, 5.455, 0.0], [-8.525, -10.909, 0.0], [0.0, 0.0, 33.085]], "elements": ["O", "O", "O", "O", "O", "O", "O", "O", "O", "Li", "Li", "Li", "Li", "Li", "Li", "Nb", "Nb", "Nb", "Nb", "Nb", "Nb", "O", "O", "O", "O", "O", "O", "O", "O", "O", "O", "O", "O", "O", "O", "O", "O", "O", "O", "Li", "Li", "Li", "Li", "Li", "Li", "Nb", "Nb", "Nb", "Nb", "Nb", "Nb", "O", "O", "O", "O", "O", "O", "O", "O", "O", "O", "O", "O", "O", "O", "O", "O", "O", "O", "Li", "Li", "Li", "Li", "Li", "Li", "Nb", "Nb", "Nb", "Nb", "Nb", "Nb", "O", "O", "O", "O", "O", "O", "O", "O", "O", "O", "O", "O", "O", "O", "O", "O", "O", "O", "Li", "Li", "Li", "Li", "Li", "Li", "Nb", "Nb", "Nb", "Nb", "Nb", "Nb", "O", "O", "O", "O", "O", "O", "O", "O", "O", "Sr", "Sr", "Sr", "Sr", "Sr", "Sr", "Sr", "Sr", "Sr", "Sr", "Sr", "Sr", "Sr", "Sr", "Sr", "Sr", "Sr", "Sr", "Sr", "Sr", "Sr", "Sr", "Sr", "Sr", "Sr", "Sr", "Sr", "Sr", "Sr", "Sr", "Sr", "Sr"], "positions_angstrom": [[-12.643, -4.038, 5.5], [-4.633, 1.416, 5.5], [-5.148, -4.038, 5.5], [-9.131, -0.36, 5.59], [-9.646, -5.815, 5.59], [-1.636, -0.36, 5.59], [-7.847, -7.826, 5.725], [-6.816, 3.083, 5.725], [-7.332, -2.372, 5.725], [-8.387, -10.443, 6.167], [-7.357, 0.466, 6.167], [-7.872, -4.988, 6.167], [-11.512, -5.349, 6.216], [-3.502, 0.106, 6.216], [-10.997, 0.106, 6.216], [-9.098, -1.906, 6.498], [-9.613, -7.36, 6.498], [-1.603, -1.906, 6.498], [-13.027, -2.584, 6.416], [-5.017, 2.871, 6.416], [-5.532, -2.584, 6.416], [-11.084, -1.994, 6.51], [-11.599, -7.449, 6.51], [-3.589, -1.994, 6.51], [-6.34, -5.956, 7.259], [-13.835, -5.956, 7.259], [-5.825, -0.501, 7.259], [-8.891, -3.874, 7.388], [-9.406, -9.328, 7.388], [-8.376, 1.581, 7.388], [-8.597, -1.205, 8.132], [-9.112, -6.659, 8.132], [-1.102, -1.205, 8.132], [-13.429, -3.222, 8.112], [-5.418, 2.232, 8.112], [-5.934, -3.222, 8.112], [-11.375, -4.878, 8.302], [-3.365, 0.577, 8.302], [-3.88, -4.878, 8.302], [-11.607, -2.791, 9.195], [-3.597, 2.664, 9.195], [-4.112, -2.791, 9.195], [-8.176, -8.136, 9.07], [-7.146, 2.773, 9.07], [-7.661, -2.682, 9.07], [-13.389, -5.2, 8.887], [-5.379, 0.254, 8.887], [-5.894, -5.2, 8.887], [-9.587, -4.782, 8.903], [-1.577, 0.672, 8.903], [-9.072, 0.672, 8.903], [-8.118, -10.308, 9.646], [-7.087, 0.601, 9.646], [-7.602, -4.854, 9.646], [-9.742, -3.182, 9.888], [-10.257, -8.636, 9.888], [-9.227, 2.273, 9.888], [-5.348, -6.616, 9.973], [-12.843, -6.616, 9.973], [-4.833, -1.161, 9.973], [-12.613, -3.913, 10.551], [-4.582, 1.567, 10.602], [-5.09, -3.882, 10.593], [-9.441, -0.436, 10.663], [-9.979, -5.841, 10.725], [-1.949, -0.388, 10.717], [-7.916, -7.641, 10.987], [-6.841, 3.328, 11.064], [-7.341, -2.205, 11.032], [-15.458, -5.339, 11.453], [-7.509, 0.124, 11.467], [-8.047, -5.199, 11.466], [-11.79, -5.443, 11.398], [-3.744, 0.028, 11.498], [-4.216, -5.434, 11.371], [-9.315, -2.094, 11.59], [-9.849, -7.556, 11.502], [-1.858, -2.107, 11.535], [-13.058, -2.399, 11.507], [-5.0, 3.097, 11.544], [-5.525, -2.384, 11.58], [-11.162, -2.114, 12.156], [-11.632, -7.516, 12.236], [-3.628, -1.994, 12.259], [-6.46, -5.936, 12.431], [-13.721, -5.835, 12.43], [-5.841, -0.424, 12.494], [-8.919, -3.794, 12.718], [-9.347, -9.238, 12.698], [-8.377, 1.596, 12.542], [-8.681, -1.172, 13.256], [-9.294, -6.612, 13.392], [-1.168, -1.236, 13.393], [-13.465, -3.173, 13.271], [-5.367, 2.433, 13.37], [-5.82, -3.127, 13.365], [-11.359, -4.573, 13.88], [-3.378, 0.669, 13.649], [-3.928, -5.011, 13.25], [-11.745, -2.616, 13.857], [-12.046, -8.072, 14.032], [-4.092, -2.322, 14.186], [-8.158, -8.052, 13.693], [-7.189, 2.598, 13.496], [-7.62, -2.729, 13.825], [-13.261, -5.125, 14.053], [-5.358, 0.477, 14.017], [-5.741, -5.16, 13.918], [-9.446, -4.922, 14.184], [-1.473, 0.559, 14.071], [-9.13, 0.626, 14.054], [-14.998, -4.998, 14.98], [-7.037, 1.1, 14.914], [-7.484, -4.662, 14.803], [-9.84, -4.599, 16.082], [-10.353, -9.346, 15.682], [-9.887, 1.952, 15.151], [-5.219, -6.489, 15.149], [-12.763, -6.583, 15.21], [-4.933, -0.703, 15.454], [-10.382, 1.762, 17.384], [-14.951, -7.468, 16.115], [-15.246, -3.742, 17.08], [-10.86, -2.322, 16.787], [-13.966, 4.86, 16.849], [-18.847, -5.099, 17.097], [-18.293, -0.827, 17.108], [-14.591, 0.551, 17.171], [-12.734, 2.771, 20.591], [-17.305, -6.83, 20.484], [-17.027, -2.727, 20.659], [-13.11, -1.388, 20.525], [-9.219, -0.11, 20.662], [-20.903, -4.008, 20.457], [-13.546, -5.464, 20.573], [-16.665, 1.324, 20.694], [-14.882, 3.571, 24.084], [-11.005, 4.934, 24.084], [-19.144, -1.884, 24.084], [-15.268, -0.52, 24.084], [-11.392, 0.844, 24.084], [-7.515, 2.207, 24.084], [-15.654, -4.611, 24.084], [-11.778, -3.247, 24.084], [-9.971, 2.662, 27.586], [-14.62, -6.884, 27.586], [-14.233, -2.793, 27.586], [-10.357, -1.429, 27.586], [-13.461, 5.389, 27.586], [-18.11, -4.157, 27.586], [-17.723, -0.066, 27.586], [-13.847, 1.298, 27.586]]}, "structure_relaxed_by_DFT": {"cell_angstrom": [[-6.98, 5.455, 0.0], [-8.525, -10.909, 0.0], [0.0, 0.0, 33.085]], "elements": ["O", "O", "O", "O", "O", "O", "O", "O", "O", "Li", "Li", "Li", "Li", "Li", "Li", "Nb", "Nb", "Nb", "Nb", "Nb", "Nb", "O", "O", "O", "O", "O", "O", "O", "O", "O", "O", "O", "O", "O", "O", "O", "O", "O", "O", "Li", "Li", "Li", "Li", "Li", "Li", "Nb", "Nb", "Nb", "Nb", "Nb", "Nb", "O", "O", "O", "O", "O", "O", "O", "O", "O", "O", "O", "O", "O", "O", "O", "O", "O", "O", "Li", "Li", "Li", "Li", "Li", "Li", "Nb", "Nb", "Nb", "Nb", "Nb", "Nb", "O", "O", "O", "O", "O", "O", "O", "O", "O", "O", "O", "O", "O", "O", "O", "O", "O", "O", "Li", "Li", "Li", "Li", "Li", "Li", "Nb", "Nb", "Nb", "Nb", "Nb", "Nb", "O", "O", "O", "O", "O", "O", "O", "O", "O", "Sr", "Sr", "Sr", "Sr", "Sr", "Sr", "Sr", "Sr", "Sr", "Sr", "Sr", "Sr", "Sr", "Sr", "Sr", "Sr", "Sr", "Sr", "Sr", "Sr", "Sr", "Sr", "Sr", "Sr", "Sr", "Sr", "Sr", "Sr", "Sr", "Sr", "Sr", "Sr"], "positions_angstrom": [[-12.643, -4.038, 5.5], [-4.633, 1.416, 5.5], [-5.148, -4.038, 5.5], [-9.131, -0.36, 5.59], [-9.646, -5.815, 5.59], [-1.636, -0.36, 5.59], [-7.847, -7.826, 5.725], [-6.816, 3.083, 5.725], [-7.332, -2.372, 5.725], [-8.387, -10.443, 6.167], [-7.357, 0.466, 6.167], [-7.872, -4.988, 6.167], [-11.512, -5.349, 6.216], [-3.502, 0.106, 6.216], [-10.997, 0.106, 6.216], [-9.098, -1.906, 6.498], [-9.613, -7.36, 6.498], [-1.603, -1.906, 6.498], [-13.027, -2.584, 6.416], [-5.017, 2.871, 6.416], [-5.532, -2.584, 6.416], [-11.084, -1.994, 6.51], [-11.599, -7.449, 6.51], [-3.589, -1.994, 6.51], [-6.34, -5.956, 7.259], [-13.835, -5.956, 7.259], [-5.825, -0.501, 7.259], [-8.891, -3.874, 7.388], [-9.406, -9.328, 7.388], [-8.376, 1.581, 7.388], [-8.597, -1.205, 8.132], [-9.112, -6.659, 8.132], [-1.102, -1.205, 8.132], [-13.429, -3.222, 8.112], [-5.418, 2.232, 8.112], [-5.934, -3.222, 8.112], [-11.375, -4.878, 8.302], [-3.365, 0.577, 8.302], [-3.88, -4.878, 8.302], [-11.607, -2.791, 9.195], [-3.597, 2.664, 9.195], [-4.112, -2.791, 9.195], [-8.176, -8.136, 9.07], [-7.146, 2.773, 9.07], [-7.661, -2.682, 9.07], [-13.389, -5.2, 8.887], [-5.379, 0.254, 8.887], [-5.894, -5.2, 8.887], [-9.587, -4.782, 8.903], [-1.577, 0.672, 8.903], [-9.072, 0.672, 8.903], [-8.118, -10.308, 9.646], [-7.087, 0.601, 9.646], [-7.602, -4.854, 9.646], [-9.742, -3.182, 9.888], [-10.257, -8.636, 9.888], [-9.227, 2.273, 9.888], [-5.348, -6.616, 9.973], [-12.843, -6.616, 9.973], [-4.833, -1.161, 9.973], [-12.618, -3.914, 10.525], [-4.569, 1.562, 10.58], [-5.089, -3.906, 10.571], [-9.445, -0.423, 10.625], [-9.957, -5.838, 10.713], [-1.957, -0.361, 10.686], [-7.899, -7.617, 10.94], [-6.832, 3.288, 11.142], [-7.359, -2.269, 11.018], [-15.482, -5.305, 11.482], [-7.575, 0.119, 11.45], [-8.073, -5.192, 11.468], [-11.735, -5.406, 11.397], [-3.794, -0.014, 11.458], [-4.211, -5.439, 11.42], [-9.306, -2.088, 11.616], [-9.834, -7.593, 11.515], [-1.876, -2.092, 11.506], [-13.072, -2.381, 11.493], [-4.928, 3.101, 11.554], [-5.542, -2.429, 11.605], [-11.172, -2.069, 12.149], [-11.635, -7.439, 12.317], [-3.659, -2.013, 12.247], [-6.456, -5.896, 12.418], [-13.768, -5.838, 12.411], [-5.888, -0.449, 12.414], [-9.007, -3.785, 12.759], [-9.394, -9.25, 12.631], [-8.449, 1.589, 12.502], [-8.655, -1.121, 13.208], [-9.244, -6.644, 13.412], [-1.125, -1.223, 13.401], [-13.468, -3.149, 13.218], [-5.353, 2.313, 13.363], [-5.875, -3.149, 13.369], [-11.414, -4.591, 13.926], [-3.48, 0.446, 13.684], [-3.966, -5.012, 13.406], [-11.742, -2.603, 13.845], [-12.091, -8.062, 14.114], [-4.066, -2.291, 14.191], [-8.205, -8.214, 13.818], [-7.085, 2.669, 13.063], [-7.669, -2.726, 13.851], [-13.338, -5.089, 14.026], [-5.48, 0.398, 13.99], [-5.814, -5.202, 13.978], [-9.481, -4.974, 14.198], [-1.612, 0.585, 14.073], [-9.141, 0.697, 14.054], [-15.043, -4.666, 14.832], [-7.167, 0.946, 14.853], [-7.535, -4.677, 14.835], [-9.918, -4.788, 16.091], [-10.592, -9.01, 15.48], [-9.737, 2.088, 15.183], [-5.406, -6.627, 15.123], [-13.024, -6.602, 15.131], [-5.105, -0.801, 15.439], [-10.568, 1.778, 17.329], [-15.421, -7.468, 15.711], [-15.502, -3.841, 17.044], [-11.146, -2.452, 16.845], [-14.081, 4.842, 16.852], [-18.938, -5.142, 16.881], [-18.405, -1.118, 16.912], [-14.722, 0.479, 17.196], [-12.811, 2.809, 20.56], [-17.376, -6.783, 20.396], [-17.068, -2.665, 20.657], [-13.162, -1.336, 20.527], [-9.283, -0.078, 20.605], [-20.946, -3.976, 20.334], [-13.528, -5.376, 20.484], [-16.698, 1.382, 20.67], [-14.977, 3.558, 24.034], [-11.1, 4.922, 24.034], [-19.239, -1.897, 24.034], [-15.363, -0.533, 24.034], [-11.487, 0.831, 24.034], [-7.61, 2.194, 24.034], [-15.749, -4.624, 24.034], [-11.873, -3.26, 24.034], [-10.066, 2.649, 27.536], [-14.715, -6.897, 27.536], [-14.328, -2.806, 27.536], [-10.452, -1.442, 27.536], [-13.556, 5.376, 27.536], [-18.205, -4.169, 27.536], [-17.818, -0.078, 27.536], [-13.942, 1.285, 27.536]]}, "work_of_adhesion_is_capped": "The calculated work to part is larger than the metal's own work of cohesion, so the work of adhesion is the latter. The work to part is the interface's, and a margin of under about 0.1 J/m² doesn't settle which would break first.", "notes_on_the_results": {"warnings": ["The ceramic's top, from which the height is taken, is at its highest O, and 1.03 Å above the bare face's. Of the atoms in its outer 1 Å, 4 of 9 O have risen by 0.24 to 1.15 Å, 1 of 5 Nb has risen by 0.17 Å, 3 of 5 Nb have sunk by 0.11 to 0.16 Å and 6 of 6 Li have sunk by 0.16 to 1.33 Å. The rest have kept their heights within 0.1 Å.", "By PET-MAD's energies of known phases, these two would react, by 0.53 eV an atom. This is their contact before any new phase has grown."]}, "run_times": ["search of a film's placings with PET-MAD (152 atoms): 391 s on 16 vCPUs (AMD EPYC).", "r²SCAN+rVV10 relaxation of a slab, 6 runs (32 to 152 atoms): 34 to 4,232 s each on 16 vCPUs (AMD EPYC, Intel Xeon).", "r²SCAN+rVV10 levels of a slab (152 atoms): 192 s on 16 vCPUs (Intel Xeon)."]}